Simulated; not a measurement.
{"formula": "TlHSeO3", "space_group": "P-1", "property": "band gap", "method": {"name": "HSE06, without phonons or spin–orbit coupling, but for the values that name the coupling", "program": "dft", "known_error": "In our tests on 56 compounds of Tl, Pb or Bi, HSE06 without spin–orbit coupling missed the measured gap by 0.5 eV on average, and was usually too wide."}, "notes": ["HSE06's band edges were sought on its k-mesh, at points where the ground state's bands lie at or near their edges, and where its own levels pointed to a narrower gap. So a place that symmetry doesn't fix is usually taken from those bands, and is only rough.", "The change that spin–orbit coupling makes to the gap is from HSE06 made self-consistent with it.", "In our tests on 16 gaps under 4 eV, HSE06 with the coupling was 0.2 eV narrower than measured on average, and it can be 1 eV narrower in an ionic crystal.", "Coordinates of k are in the reciprocal axes of the conventional cell."], "values": {"band_gap_eV": 4.18, "gap_type": "indirect", "valence_top_at": "zone-boundary point k = (0.5, −0.5, 0)", "conduction_bottom_at": "near k = (0.54, 0.13, −0.22)", "least_direct_gap_eV": 4.53, "least_direct_gap_at": "near k = (0.47, −0.15, 0.14)", "band_gap_with_spin_orbit_eV": 4.02, "least_direct_gap_with_spin_orbit_eV": 4.36}, "structure": {"cell": {"a": 5.221, "b": 5.946, "c": 6.668, "alpha": 109.4, "beta": 107.46, "gamma": 89.96}, "sites": [["Tl", "2i", 0.1416, 0.3527, 0.274], ["H", "2i", 0.2459, 0.8999, 0.4615], ["Se", "2i", 0.4448, 0.1749, 0.826], ["O", "2i", 0.2444, 0.8625, 0.1986], ["O", "2i", 0.2577, 0.901, 0.6147], ["O", "2i", 0.3392, 0.3853, 0.716]], "relaxed_in": "r²SCAN", "starting_structure": "a calculated one from the Open Quantum Materials Database"}, "ground_state": {"method": "r²SCAN", "program": "dft", "energy_above_hull_meV_per_atom": 0, "band_gap_eV": 3.47, "band_gap_with_spin_orbit_eV": 3.31, "magnetic_order": "none"}, "run_times": {"this_property": ["HSE06 single point with band energies, 2 runs (12 atoms, 36 k-points): 8 s (bands at 8 k-points) and 8 s (bands at 3 k-points) on 16 vCPUs (AMD EPYC).", "HSE06+SOC single point with band energies (12 atoms, 36 k-points, bands at 3 k-points): 98 s on 16 vCPUs (Intel Xeon).", "Together these used 30 vCPU-minutes."]}}